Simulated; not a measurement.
{"formula": "SmFe3(BO3)4", "space_group": "R32", "property": "altermagnetism and spin splitting", "method": {"name": "r²SCAN+U (U = 2.5 eV on Fe)", "program": "our DFT code", "known_error": "Its classing of a given order agreed with a second analysis for all 137 antiferromagnets in our tests, so it is as sure as the calculated order and structure."}, "notes": ["The class leaves out the moments of the 4f electrons that are held in the core, and so holds only while those have no order of their own.", "The remaining notes are on the crystal's structure and ground state.", "Sm is calculated as trivalent, with its 4f electrons held in the core, so their moment and levels are left out. Its PAW file is pslibrary's, regenerated with an added f projector that was set by agreement with VASP.", "Sm's empty 4f level may really lie below the conduction band, and narrow the gap.", "In our tests on oxides, the gap in r²SCAN with a U missed measured ones by 0.5 eV on average, and was about as often too wide as too narrow.", "r²SCAN+U can choose the wrong magnetic order, or give one to a crystal that really has none."], "caution": "The crystal's structure or ground state is in some doubt; see the notes after the results.", "values": {"is_altermagnet_without_4f_moments": false, "largest_spin_moment_within_a_sphere_without_4f_moments_μB": 4.04}, "structure": {"cell": {"a": 9.59, "c": 7.614}, "sites": [["Sm", "3a", 0, 0, 0], ["Fe", "9d", 0.4509, 0, 0], ["B", "3b", 0, 0, 0.5], ["B", "9e", 0.5517, 0, 0.5], ["O", "9e", 0.1437, 0, 0.5], ["O", "9e", 0.4083, 0, 0.5], ["O", "18f", 0.0241, 0.8119, 0.1835]], "relaxed_in": "r²SCAN+U (U = 2.5 eV on Fe)", "starting_structure": "a measured one from the Crystallography Open Database"}, "ground_state": {"method": "r²SCAN+U", "program": "our DFT code", "energy_above_hull_meV_per_atom": 16, "magnetic_order_without_4f_moments": "antiferromagnetic"}, "notes_on_the_results": {"notes": ["In the calculated order, spins are opposed in all of the Fe–Fe pairs at 3.20 Å and in all at 4.39 Å. The real crystal's pattern can be another.", "It isn't an altermagnet, since a translation takes one spin's atoms to the other's, which makes the two spins' bands the same at every k-point. None of the orders that were searched is one.", "The remaining notes are on the crystal's structure and ground state.", "Learned potentials relaxed some other structures of this formula and put them higher, and DFT didn't calculate them, so one may still be lower."]}}